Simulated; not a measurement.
{"formula": "PbO", "space_group": "P4/nmm", "property": "point defect", "of": {"defect": "interstitial O"}, "method": {"name": "HSE06 supercell at one k-point, with the atoms relaxed from where r²SCAN+rVV10 left them after a search in PBEsol, and corrected for its size, with r²SCAN+rVV10's changes of energy in a larger supercell of 100 atoms", "program": "VASP 6.6.1, with our DFT code for the band gap and the permittivities, and pydefect 0.10.1 for the correction", "known_error": "This sort of defect wasn't checked systematically, but donors' levels deeper than 0.1 eV were 0.3 eV from measured ones on average, and anion vacancies' 0.5 eV; those tests had no larger supercell and no relaxation in the hybrid."}, "notes": ["Charges from 0 to −2 were calculated, in a supercell of 48 atoms whose images lie 10.2 Å apart. There, at one mean-value k-point, away from Γ, VASP relaxed nine defect structures with PBEsol, and then, with r²SCAN+rVV10, the best at each charge that the defect held. A relaxation stops, often at its first step in the second functional, once it is predicted to gain under 4 meV more in the first or 8 meV in the second, and that gain is counted. One that runs out of steps may have up to 50 meV left. The size correction (after Kumagai and Oba) uses a static permittivity of 8.5 to 19.5 by axis.", "Each charge's spin was chosen at a k-point that splits degenerate levels, and in PBEsol unless another came close there, so a higher one may be the true one. Only the nearest neighbours are listed, so longer bonds may be left out.", "The remaining notes are on the crystal's structure and ground state.", "The gap in r²SCAN+rVV10 is typically 20 to 30% too narrow, by our tests."], "values": {"host_band_gap_eV": 1.96, "stable_charges": [0, -2], "further_charges_may_be_stable": true, "transition_levels": [{"charges": "0/-2", "above_valence_band_eV": 1.41, "below_conduction_band_eV": 0.55}]}, "structure": {"origin_choice": 2, "cell": {"a": 3.979, "c": 5.012}, "sites": [["Pb", "2c", 0.25, 0.25, 0.2363], ["O", "2a", 0.75, 0.25, 0]], "relaxed_in": "r²SCAN+rVV10", "starting_structure": "a measured one from the Crystallography Open Database"}, "ground_state": {"method": "r²SCAN+rVV10", "program": "our DFT code", "energy_above_hull_meV_per_atom": 0, "magnetic_order": "none"}, "notes_on_the_results": {"notes": ["VASP then relaxed the perfect cell and four of the defect's structures in HSE06, on the same lattice but without dispersion forces. The perfect cell's atoms moved by up to 0.02 Å, which gained 0.07 eV, and the defect's structures were given the same moves beforehand. The valence-band top is the perfect cell's highest level, moved by r²SCAN's step from its k-point to the true top. The gap of 1.96 eV is HSE06's by our DFT code on r²SCAN's structure, plus the 0.07 eV by which relaxing widened it at the cell's k-point. These values leave out spin–orbit coupling, which narrows the ground state's gap by 0.05 eV.", "With r²SCAN+rVV10, VASP also relaxed the states that are stable or nearly so in a larger supercell, of 100 atoms whose images lie 12.9 Å apart, and corrected them likewise. That changed their energies by +0.02 eV at 0, −0.10 eV at −1 and +0.04 eV at −2. HSE06 wasn't run in that cell, and its energies at those charges are given the same changes.", "As the Fermi level rises through the gap, the defect's charge goes from 0 to −2. (0/−2) lies 1.41 eV above the valence-band top and 0.55 eV below the conduction-band bottom. It takes more than one electron at once (negative U), and there the charge −1 lies 0.17 eV higher. No positive state was found to be stable in the gap.", "Counting from the valence-band top, the study from r²SCAN+rVV10's energies, in HSE06's gap of 1.89 eV on r²SCAN's structure, has (0/−2) at 1.31 eV.", "At a charge of −2, it has 4 Pb at 2.34 Å and 2 O at 2.77 Å. At a charge of 0, it has 1 Pb at 1.99 Å.", "The defect's own relaxation in HSE06 gained 0.02 eV at 0, 0.16 eV at −1 and 0.03 eV at −2.", "The following capture's numbers are only for information, and aren't settled, since one of its two states isn't counted as stable. At a charge of −1 the defect can capture an electron from the conduction-band bottom, which frees 0.72 eV. The atoms then rearrange, by 10.1 amu^½ Å in mass-weighted distance, and give 1.20 eV to phonons, which is more than that, so it gives off no light. Of that relaxation, 0.27 eV is the correction for the cell's size, mostly for the ions' polarisation beyond it. The motion and its forces are only those within the cell. An atom moves by 1.5 Å or more, so that distance is too long if a like site lies nearer. By the forces that set off that motion, the phonons' mean energy is 38 meV, and so the Huang–Rhys factor is 32. The two states' parabolas cross 0.05 eV up, which is the classical barrier to capture without light. Any error in HSE06's gap passes into these energies. This capture is at the level (−1/−2), 1.24 eV above the valence-band top and 0.72 eV below the conduction-band bottom. That isn't among the levels above, since the state at a charge of −1 misses being stable by 0.17 eV where it comes nearest. In that state, with one unpaired electron and 59% of the atoms' spin on one O and one Pb, it has 3 Pb at 2.16 to 2.57 Å.", "No run was made at a positive charge, since the search stops where PBEsol shows no level of the defect's own for more holes, so such a state isn't ruled out."]}, "run_times": {"this_property": ["Our DFT code, r²SCAN single point, 2 runs (4 atoms): 4 s (108 k-points) and 4 s (490 k-points) on 4 vCPUs (Intel Xeon).", "Our DFT code, r²SCAN single point with band energies, 3 runs (4 atoms): from 3 s (108 k-points, bands at 89 k-points) to 5 s (216 k-points, bands at 4 k-points) on 4 vCPUs, summing to 12 s.", "Our DFT code, HSE06 single point with band energies (4 atoms, 108 k-points, bands at 1 k-point): 11 s on 16 vCPUs (AMD EPYC).", "Our DFT code, r²SCAN DFPT Γ-point phonons, permittivity and Born charges with their ground state (4 atoms, 192 k-points, further k-points of its own for the field's response): 22 s on 4 vCPUs (AMD EPYC).", "pydefect, finite-size charge corrections, 20 runs: 2 to 5 s each on 4 vCPUs (AMD EPYC), summing to 62 s.", "Its runs, timed or not, include those on the perfect crystal, and the semilocal search for the defect's structures."]}}